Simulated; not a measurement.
{"formula": "BiB3O6", "space_group": "C2", "property": "relaxed structure and formation energy", "method": {"name": "r²SCAN", "program": "dft", "known_error": "On oxides and halides in our tests, it missed measured formation enthalpies by 0.07 eV per atom and volumes by 1% on average. Its competing phases and elements may have used any of our builds. Put on one zero, their energies agreed within 0.13 meV per atom in nine of ten, but about one magnetic run in fifty ended in another state."}, "notes": ["A learned potential took the relaxation's first steps, and DFT finished it. No distortion of lower symmetry was looked for, except any that an order of spins or orbitals brings, so the crystal may be unstable against one.", "The values with spin–orbit coupling rest on a further run, with no atom moved. All the others leave it out. In our tests on four compounds of Pb, formation energies lay 0.12 eV per atom below measured enthalpies on average without the coupling, and 0.03 below with it.", "The hull is built from a list of measured and predicted phases of these elements, in the same method. Most of those were relaxed by a learned potential and then loosely by DFT, which in a few left the potential's cell as it was.", "Without spin–orbit coupling, which lowers free atoms of Tl, Pb, Bi and Po, the cohesive energy is too high.", "A label such as B1 counts that element's sites, in the structure's order.", "The formation energy is relative to rhombohedral Bi, α-rhombohedral B and O₂ molecules.", "A real form can lie above another if it is made at high pressure or temperature. DFT can also misrank two forms, as r²SCAN puts rutile above anatase, and hcp Co above bcc.", "With spin–orbit coupling a gap in r²SCAN is usually too narrow, so it needn't be nearer the real one than the gap without."], "structure": {"cell": {"a": 7.09, "b": 5.079, "c": 6.546, "beta": 105.24}, "sites": [["Bi", "2a", 0, 0, 0], ["B", "2b", 0, 0.7148, 0.5], ["B", "4c", 0.2485, 0.5587, 0.3051], ["O", "4c", 0.0928, 0.8897, 0.6829], ["O", "4c", 0.1478, 0.5491, 0.4519], ["O", "4c", 0.2084, 0.7034, 0.1227]], "relaxed_in": "r²SCAN", "before_relaxation": {"source": "a measured one from the Crystallography Open Database", "space_group": "C2", "cell": {"a": 7.116, "b": 4.993, "c": 6.508, "beta": 105.62}, "sites": [["Bi", "2a", 0, 0, 0], ["B", "2b", 0, 0.709, 0.5], ["B", "4c", 0.248, 0.556, 0.306], ["O", "4c", 0.092, 0.885, 0.684], ["O", "4c", 0.146, 0.541, 0.451], ["O", "4c", 0.208, 0.706, 0.124]]}}, "values": {"formation_energy_eV_per_atom": -2.295, "energy_above_hull_meV_per_atom": 12, "cohesive_energy_eV_per_atom": 6.09, "band_gap_eV": 4.42, "gap_is_direct": false, "least_direct_gap_eV": 4.96, "density_g_per_cm3": 4.93, "volume_Å3_per_atom": 11.37, "magnetic_order": "none", "formation_energy_with_spin_orbit_eV_per_atom": -2.246, "band_gap_with_spin_orbit_eV": 3.99, "least_direct_gap_with_spin_orbit_eV": 4.26, "dimensions_of_bonding": 3, "is_polar": true, "nearest_neighbours_Å": {"B–O": 1.34, "Bi–O": 2.11}, "neighbours": {"Bi": "6 O (2 at 2.11, 2 at 2.40 and 2 at 2.62 Å, the nearest two 89° apart)", "B1": "4 O (2 at 1.44 and 2 at 1.50 Å)", "B2": "3 O (1 at 1.34, 1 at 1.37 and 1 at 1.40 Å)", "O1": "2 B at 1.40 and 1.50 Å (126° apart) and 1 Bi at 2.40 Å", "O2": "2 B at 1.34 and 1.44 Å (134° apart)", "O3": "1 B at 1.37 Å and 2 Bi at 2.11 and 2.62 Å"}, "lowest_mixture_of_other_formulas": [{"formula": "Bi2B8O15", "space_group": "P2_1", "share_of_atoms": 0.714, "formation_energy_eV_per_atom": -2.345, "structure_is_from": "the Materials Project"}, {"formula": "Bi3B5O12", "space_group": "Pnma", "share_of_atoms": 0.286, "formation_energy_eV_per_atom": -2.15, "structure_is_from": "the Materials Project"}], "energy_above_that_mixture_meV_per_atom": -6}, "measured": ["Measured at an unlisted temperature: a = 7.116 Å, b = 4.993 Å, c = 6.508 Å and β = 105.62° (Acta Crystallographica C 40, 343, 1984; COD 2018871). The relaxed volume is 2.1% larger. In the measured cell, the relaxed fractional coordinates put every atom within 0.03 Å of its measured place.", "The measured static permittivity is 8.4, along b, at constant stress, at room temperature, by impedance measurements, on a single crystal (Yu et al., Journal of Materials Chemistry C, 2014). In this crystal's measurements, a, b and c should be those of about 7.12, 4.99 and 6.51 Å. They haven't been renamed to suit the calculated cell, which may name its axes otherwise, as may the papers.", "The measured static permittivity is 13.8, along c, at constant stress, at room temperature, by impedance measurements, on a single crystal (Yu et al., Journal of Materials Chemistry C, 2014). In this crystal's measurements, a, b and c should be those of about 7.12, 4.99 and 6.51 Å. They haven't been renamed to suit the calculated cell, which may name its axes otherwise, as may the papers.", "The measured electronic permittivity is 2.9, along b, at 300 K, by infrared reflectivity, on a single crystal (Gössling et al., arXiv:cond-mat/0505556, 2005). In this crystal's measurements, a, b and c should be those of about 7.12, 4.99 and 6.51 Å. They haven't been renamed to suit the calculated cell, which may name its axes otherwise, as may the papers.", "Measured: band gap 4.55 eV (single crystal).", "Measured: density 5.033 g/cm³ (α, single crystal).", "Measured: density 4.9 g/cm³.", "Measured: volume 11.13 Å³/atom (diffraction)."], "notes_on_the_results": {"notes": ["Through its 6 O, Bi shares edges with 2 B, and corners with 4 Bi (Bi–O–Bi 134°) and 4 B. Through its 4 O, B1 shares corners with 2 Bi and 4 B (B–O–B 126 to 134°). Through its 3 O, B2 shares an edge with 1 Bi, and corners with 1 Bi and 2 B (B–O–B 126 to 134°).", "The crystal lies 12 meV per atom above another structure of this formula, one from the Materials Project in space group Pca2_1. That structure has a formation energy of −2.307 eV per atom and 8.8 Å³ per atom, and is listed with 40 atoms in its primitive cell. On its own mesh of k-points, that structure's gap is 4.5 eV in r²SCAN. The Materials Project or the COD lists a sample in that space group.", "The relaxed crystal is itself among the listed phases, one from the Materials Project, and the Materials Project or the COD lists a sample in its space group.", "No moments survive from a start with parallel spins.", "The band gap is indirect, from the zone-boundary point k = (1, 0, −0.5) to the zone-boundary point k = (0, 0, 0.5). The least direct gap lies at the zone-boundary point k = (0, 0, 0.5). Here k is in the reciprocal axes of the conventional cell.", "Without spin–orbit coupling, a wide gap in r²SCAN of an oxide of Bi is typically within about 10% of the measured edge of absorption."]}, "run_times": {"relaxation_and_ground_state": ["r²SCAN single point, 3 runs (10 atoms): from 10 s (96 k-points, spin-polarised) to 14 s (384 k-points) on 4 vCPUs (AMD EPYC), summing to 35 s.", "r²SCAN relaxation (10 atoms, 96 k-points, 7 steps): 12 s on 4 vCPUs (AMD EPYC).", "r²SCAN single point with band energies, 3 runs (10 atoms, 96 k-points): from 9 s (bands at 22 k-points) to 24 s (bands at 163 k-points) on 4 vCPUs (Intel Xeon), summing to 43 s.", "r²SCAN+SOC single point with band energies (10 atoms, 48 k-points, bands at 11 k-points): 3 s on one H100 GPU.", "r²SCAN+SOC single point with band energies (10 atoms, 48 k-points, with a search for the band edges over many further k-points): 9 s on 16 vCPUs (Intel Xeon).", "Together these used 8.4 vCPU-minutes and 3 s of an H100."]}}